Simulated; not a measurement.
{"formula": "C10H4I2O3", "space_group": "P-1", "property": "Bader charges", "method": {"name": "r²SCAN+rVV10, with Bader's analysis of the density", "program": "our DFT code", "known_error": "In our tests on over 100 crystals, our DFT code's and VASP's mean charges of an element differed by 0.01 e in the median, and by about 0.3 e at most, in perchlorates, where our DFT code's match a calculation with all the electrons."}, "notes": ["Sites are numbered by element in the order of the structure's list, and are given only where an element's atoms differ by 0.05 e or more.", "A Bader charge is not an oxidation state: in a salt it's usually smaller, and in an alloy it also counts how the atoms share the space.", "Our own script averages the atoms' charges, and gives any maximum of the density on a bond between two like atoms of a non-metal or metalloid to those atoms.", "The values leave out spin–orbit coupling.", "The remaining notes are on the crystal's structure and ground state.", "In a crystal of molecules, the gap in r²SCAN+rVV10 was typically 35 to 45% narrower than by G₀W₀ in our tests."], "structure": {"cell": {"a": 7.116, "b": 8.68, "c": 9.678, "alpha": 64.24, "beta": 76.49, "gamma": 69.02}, "sites": [["C", "2i", 0.0087, 0.2919, 0.3738], ["C", "2i", 0.0175, 0.5374, 0.7315], ["C", "2i", 0.1032, 0.4966, 0.1192], ["C", "2i", 0.1575, 0.3882, 0.6941], ["C", "2i", 0.2169, 0.622, 0.4376], ["C", "2i", 0.258, 0.4416, 0.5361], ["C", "2i", 0.3091, 0.6748, 0.2869], ["C", "2i", 0.3923, 0.3121, 0.4826], ["C", "2i", 0.4417, 0.5449, 0.2344], ["C", "2i", 0.4806, 0.3643, 0.3328], ["H", "2i", 0.1116, 0.1765, 0.3512], ["H", "2i", 0.0855, 0.6396, 0.0477], ["H", "2i", 0.4218, 0.1732, 0.5612], ["H", "2i", 0.4839, 0.4158, 0.8818], ["O", "2i", 0.0852, 0.7535, 0.4847], ["O", "2i", 0.1894, 0.2309, 0.784], ["O", "2i", 0.2151, 0.3799, 0.0745], ["I", "2i", 0.2537, 0.9435, 0.1416], ["I", "2i", 0.3311, 0.8324, 0.7495]], "relaxed_in": "r²SCAN+rVV10", "starting_structure": "a measured one from the Crystallography Open Database"}, "values": {"mean_charges_e": {"C": 0.26, "H": 0.12, "O": -1.19, "I": 0.23}, "charges_of_unlike_sites_e": {"C1": 0.52, "C2": 0.01, "C3": 1.03, "C4": 1.03, "C5": 0.48, "C6": -0.01, "C7": -0.21, "C8": 0.01, "C9": 0.02, "C10": -0.26, "H1": 0.16, "H2": 0.08, "H3": 0.11, "H4": 0.14, "I1": 0.26, "I2": 0.19}, "mean_basin_volumes_Å3": {"C": 8.9, "H": 6.1, "O": 16.6, "I": 43.2}}, "ground_state": {"method": "r²SCAN+rVV10", "program": "our DFT code", "energy_above_hull_meV_per_atom": 328, "magnetic_order": "none"}, "run_times": {"this_property": ["Our DFT code, r²SCAN+rVV10 single point with Bader charges (38 atoms, 80 k-points): 43 s on 16 vCPUs (Intel Xeon)."]}}